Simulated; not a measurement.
{"series": "Guests making the same hops into vacancies of amorphous Cu₅₀Zr₅₀, in which only the guest changes", "guest": "Cu", "host": "amorphous Cu₅₀Zr₅₀", "what": "One Cu atom on a site of Cu or Zr, hopping into a vacancy of that site's element beside it. A real glass needn't diffuse by vacancies, which can close up, above all when it's warm.", "method": "Plane-wave PAW DFT in our DFT code, in neutral cells at the host's own lattice, with a Gaussian smearing of 0.1 eV and no vibrational terms. r²SCAN relaxed the atoms to about 0.025 eV/Å, and ran climbing-image elastic bands to 0.06, at the one k-point (¼, ¼, ¼) and without the program's default test that a top has only one unstable direction. Its energies are single points with a search for lower electronic states, on a shifted 2×2×2 mesh, with a smooth cutoff centred on 510 eV, and are extrapolated to no smearing. PBEsol and RPBE have the same structures, scaled to the host's volume in that functional, with no relaxation or search of their own, so a very low barrier can come out negative. They start from r²SCAN's state, or for a foreign guest from V to Ni afresh, with a moment on it.", "search": "The learned potential PET-MAD-S 1.6 tried 96 random vacancies, each with up to three of its nearest like atoms. 54 stayed open at both ends of a hop with a barrier, and each took its easiest such hop. r²SCAN ran 12 of them for the host's own atom, and these are among those that it confirmed. So they aren't a fair sample of all its sites, and probably favour that atom over a guest. A guest starts from that atom's band. The potential also relaxed three bowed paths for it, and r²SCAN ran the lowest that went another way, if that was about as low. Other neighbours' hops, and the vacancy's way back round the guest, weren't tried.", "definitions": "The substitution energy is that of exchanging a host atom for the guest, with both elements as reservoirs. It and the binding count from any lower state to which the host relaxed once its atom was put back (host_settled_by_eV). A vacancy's formation energy is against its own element too. The binding is positive where the guest makes the vacancy cheaper to form. The barrier is the path's top over its start. The activation over the host's own atom is the guest's barrier, less that atom's on the same hop and less the binding. An element's reference is its crystal, relaxed in each functional: face-centred cubic Cu; hexagonal close-packed Zr. A rate is (kT/h) exp(−barrier/kT), with that prefactor assumed, for a guest that is already at the start. It ignores the hop back, and so is no rate of diffusion. Neighbours lie within 0.45 Å of the sum of the two covalent radii. Charges and volumes are Bader's, and are null where the program warned of unstable basins at or beside the guest, and for Be, whose charges proved erratic. Moments are Hirshfeld's, and in a host that is otherwise no magnet a small one on the cell alone may be an artefact. atoms_near lists those within 3.6 Å of the guest, by their x, y and z from it in Å. band is at the one k-point, and gives each image's distance of the guest from its start in Å, and its energy in eV. Of the other bands, an unfinished one was usually stopped as too high, so its top is no saddle, and one to no well ends under 0.05 eV below its top. band's_warnings are the program's own codes. estimated_change_at_a_relaxed_volume_eV comes from the pressures and the bulk modulus, and isn't included in any value.", "lab_check": "This missed its check. In 14 cases in glasses of metals alone, changes between guests in the main method's mean activation over the host's own atom were set against those in measured activation energies of diffusion (Hahn et al., 1987; Dörner and Mehrer, 1991; Sharma et al., 1994; Faupel et al., 2003). They were off by a mean of 0.28 eV, or 99% of their measured size, and 3 of the 6 over 0.3 eV had the right sign. No barrier, binding, substitution energy or vacancy's energy was checked by itself.", "known_errors": "Sites differ, and one guest's barriers in one host scatter by a median 60% of their mean. A missed path leaves a barrier too high. Twice as many bowed paths from another seed moved 48 barriers by a mean of 0.000 eV (0.0% of their mean size). Going from the one k-point to the mesh moved 1309 barriers of voids and vacancies by a mean of 0.05 eV (5% of their mean size), and a 3×3×3 mesh then moved 16 voids' barriers by a mean of 0.02 eV (1% of their mean size). VASP's r²SCAN, on the same structures, differed from 23 barriers by a mean of 0.005 eV (0.5% of their mean size). The test of a top's order left 13 voids' barriers unchanged, 12 of them in metallic glasses. Three more, in trial cells of nitrides, gave no comparison, as the repeat found a lower start. No larger cell was tried.", "the_host": {"cells": "3 periodic cells with no surface, chosen from four or five for a low energy and no strong Bragg peak, though so small a cell can be partly ordered or demixed. Learned potentials quenched them from the melt (NEP89, under 1 GPa, at about 1 and 6 K/ps). The learned PET-MAD-S 1.6 annealed each briefly and kept whichever of 530 or more local disturbances, swaps of unlike atoms among them, lowered it, and r²SCAN relaxed it to about zero stress. Such a glass can still settle further, and a deposited film can be more porous, less pure or crystalline.", "atoms_in_a_cell": {"Cu": 50, "Zr": 50}, "in_r²SCAN_without_spin": {"density_g_cm3": 7.39, "one_cell's_rough_bulk_modulus_GPa": 120, "states_at_the_Fermi_level_per_eV_and_atom": 0.82}}, "over_the_hops": {"on_Cu_sites": {"barrier_eV": {"count": 3, "mean": {"PBEsol": 0.83, "RPBE": 0.75}, "r²SCAN's_range": [0.12], "r²SCAN's_standard_error": 0.52, "methods'_agreement_beyond_0.05_eV": {"on_each_member's_sign": {"agree": 3, "disagree": 0}, "on_each_pair's_order": {"agree": 3, "disagree": 0}}}}, "on_Zr_sites": {"substitution_energy_eV": {"count": 1, "mean": {"r²SCAN": 0.59, "PBEsol": 0.54, "RPBE": 0.49}, "methods'_agreement_beyond_0.05_eV": {"on_each_member's_sign": {"agree": 1, "disagree": 0}}}, "binding_to_the_vacancy_eV": null, "barrier_eV": null, "activation_over_the_host's_own_atom_eV": null}}, "hops": [{"hop": 1, "cell": 1, "between_sites_of": "Cu", "barrier_eV": {"r²SCAN": 0.57, "PBEsol": 0.59, "RPBE": 0.5}, "end_over_start_eV": {"r²SCAN": 0.41, "PBEsol": 0.51, "RPBE": 0.5}, "vacancy's_formation_energy_with_no_guest_eV": {"r²SCAN": 0.63, "PBEsol": 0.57, "RPBE": 0.49}, "log10_of_the_hop's_rate_per_s": {"100 °C": {"r²SCAN": 5.2, "PBEsol": 5.0, "RPBE": 6.1, "spread": 1.1}, "400 °C": {"r²SCAN": 8.9, "PBEsol": 8.8, "RPBE": 9.4, "spread": 0.6}}, "in_r²SCAN": {"at_the_start": {"neighbours": {"Cu": {"count": 4, "shortest_Å": 2.48, "mean_Å": 2.7}, "Zr": {"count": 6, "shortest_Å": 2.65, "mean_Å": 2.75}}, "charge_e": -1.02, "volume_Å³": 17.4, "moment_μB": 0.0, "atoms_near": "Cu -2.06 0.37 1.33; Zr -2.07 0.57 -1.55; Zr 1.84 -1.88 -0.41; Zr 0.18 1.65 2.10; Zr 1.91 1.62 -0.95; Cu 0.30 0.24 -2.71; Cu 2.39 0.20 1.42; Cu -1.07 2.58 -0.07; Zr 0.26 -1.60 2.35; Zr -1.90 -2.25 0.29"}, "at_the_top": {"neighbours": {"Cu": {"count": 2, "shortest_Å": 2.46, "mean_Å": 2.48}, "Zr": {"count": 6, "shortest_Å": 2.61, "mean_Å": 2.95}}, "charge_e": -0.78, "volume_Å³": 18.5, "moment_μB": 0.0}, "moving_most_across_the_top": "the guest", "at_the_end": {"neighbours": {"Cu": {"count": 5, "shortest_Å": 2.34, "mean_Å": 2.52}, "Zr": {"count": 5, "shortest_Å": 2.69, "mean_Å": 2.94}}, "charge_e": -0.69, "volume_Å³": 16.8, "moment_μB": 0.0}, "jump_Å": 2.31, "neighbours_left_behind": 5, "other_atoms_that_moved_over_1_Å": [], "band": [[0.0, 0.0], [0.3, 0.07], [0.6, 0.2], [1.2, 0.53], [1.5, 0.6], [1.8, 0.56], [2.2, 0.41], [2.3, 0.36]], "moved_with_spin": false, "rise_in_the_cell's_pressure_from_start_to_top_GPa": 0.14, "estimated_change_at_a_relaxed_volume_eV": {"barrier": 0.01}}}, {"hop": 2, "cell": 1, "between_sites_of": "Zr", "no_barrier": "Beside this guest, a host atom (Cu) moved into the vacancy, so the guest doesn't make this hop.", "no_binding": "The vacancy didn't stay open beside this guest.", "substitution_energy_eV": {"r²SCAN": 0.59, "PBEsol": 0.54, "RPBE": 0.49}, "barrier_of_the_host's_own_atom_eV": {"r²SCAN": 0.26, "PBEsol": 0.25, "RPBE": 0.29}, "vacancy's_formation_energy_with_no_guest_eV": {"r²SCAN": 2.32, "PBEsol": 2.31, "RPBE": 2.01}, "in_r²SCAN": {"with_no_vacancy": {"distance_from_the_site_Å": 0.1, "neighbours": {"Cu": {"count": 5, "shortest_Å": 2.58, "mean_Å": 2.64}, "Zr": {"count": 7, "shortest_Å": 2.9, "mean_Å": 3.14}}, "charge_e": -0.47, "volume_Å³": 16.5, "moment_μB": 0.0}, "at_the_start": {"neighbours": {"Cu": {"count": 5, "shortest_Å": 2.57, "mean_Å": 2.62}, "Zr": {"count": 7, "shortest_Å": 2.81, "mean_Å": 3.06}}, "charge_e": null, "moment_μB": 0.0, "cell's_moment_μB": 0.5}}}, {"hop": 3, "cell": 2, "between_sites_of": "Cu", "barrier_eV": {"PBEsol": 1.83}, "end_over_start_eV": {"r²SCAN": -0.16, "PBEsol": -0.13, "RPBE": -0.11}, "vacancy's_formation_energy_with_no_guest_eV": {"PBEsol": 1.41, "RPBE": 1.33}, "log10_of_the_hop's_rate_per_s": {"100 °C": {"r²SCAN": -12.2, "PBEsol": -11.9, "RPBE": -9.8, "spread": 2.4}, "400 °C": {"r²SCAN": -0.7, "PBEsol": -0.6, "RPBE": 0.6, "spread": 1.3}}, "in_r²SCAN": {"at_the_start": {"neighbours": {"Cu": {"count": 1, "shortest_Å": 2.65, "mean_Å": 2.65}, "Zr": {"count": 9, "shortest_Å": 2.64, "mean_Å": 2.86}}, "charge_e": null, "moment_μB": 0.0, "cell's_moment_μB": 0.7, "atoms_near": "Zr 0.03 2.57 0.62; Cu -2.22 1.33 -0.58; Zr 2.27 -1.29 0.74; Zr -2.02 -1.54 -1.00; Zr -0.58 0.86 -2.64; Zr -0.46 -2.28 1.74; Zr 2.39 0.91 -1.39; Zr 1.11 0.41 2.72; Zr 0.94 -1.79 -2.21; Zr -2.37 0.21 1.87"}, "at_the_top": {"neighbours": {"Cu": {"count": 1, "shortest_Å": 2.79, "mean_Å": 2.79}, "Zr": {"count": 6, "shortest_Å": 2.56, "mean_Å": 2.82}}, "charge_e": -1.09, "volume_Å³": 21.4, "moment_μB": 0.0, "cell's_moment_μB": 1.6}, "moving_most_across_the_top": "the guest", "at_the_end": {"neighbours": {"Cu": {"count": 1, "shortest_Å": 2.52, "mean_Å": 2.52}, "Zr": {"count": 9, "shortest_Å": 2.7, "mean_Å": 2.95}}, "charge_e": -1.37, "volume_Å³": 20.3, "moment_μB": 0.0, "cell's_moment_μB": 1.5}, "jump_Å": 3.34, "neighbours_left_behind": 6, "other_atoms_that_moved_over_1_Å": [], "band": [[0.0, 0.0], [0.1, 0.09], [0.3, 0.44], [0.8, 1.11], [1.4, 1.69], [1.8, 1.87], [2.6, 1.15], [3.0, 0.51], [3.3, 0.06], [3.3, -0.06], [3.3, -0.11]], "moved_with_spin": false, "rise_in_the_cell's_pressure_from_start_to_top_GPa": 0.43, "estimated_change_at_a_relaxed_volume_eV": {"barrier": 0.01}}}, {"hop": 4, "cell": 3, "between_sites_of": "Cu", "barrier_eV": {"r²SCAN": 0.12, "PBEsol": 0.07, "RPBE": 0.08}, "end_over_start_eV": {"r²SCAN": -0.58, "PBEsol": -0.62, "RPBE": -0.52}, "log10_of_the_hop's_rate_per_s": {"100 °C": {"r²SCAN": 11.3, "PBEsol": 11.9, "RPBE": 11.8, "spread": 0.6}, "400 °C": {"r²SCAN": 12.3, "PBEsol": 12.6, "RPBE": 12.5, "spread": 0.3}}, "in_r²SCAN": {"at_the_start": {"neighbours": {"Cu": {"count": 2, "shortest_Å": 2.69, "mean_Å": 2.71}, "Zr": {"count": 7, "shortest_Å": 2.61, "mean_Å": 2.83}}, "charge_e": null, "moment_μB": 0.0, "cell's_moment_μB": 0.5, "atoms_near": "Zr 1.15 -2.03 -1.16; Cu -1.57 -1.67 -1.41; Zr -0.01 2.66 -0.46; Zr -1.45 -1.91 1.30; Cu 1.49 0.68 -2.18; Zr 2.70 0.53 0.27; Zr -2.61 0.93 0.55; Zr -1.28 0.84 -2.55; Zr 1.54 -1.62 2.26"}, "at_the_top": {"neighbours": {"Cu": {"count": 1, "shortest_Å": 3.02, "mean_Å": 3.02}, "Zr": {"count": 7, "shortest_Å": 2.71, "mean_Å": 2.87}}, "charge_e": null, "moment_μB": 0.0, "cell's_moment_μB": 0.2, "atoms_near": "Zr 2.66 0.33 -0.41; Zr -1.56 -2.16 0.61; Zr -0.16 2.47 -1.19; Zr -2.71 0.67 -0.19; Zr 0.92 -2.07 -1.75; Zr 1.48 -1.85 1.66; Cu 1.07 2.56 1.20; Cu 1.43 0.50 -2.87; Cu -1.73 -1.91 -2.11; Zr -1.92 0.95 2.60; Cu 2.60 0.95 2.17; Cu -1.54 3.02 1.10; Cu -0.76 -1.51 3.15; Zr -1.38 0.58 -3.26"}, "moving_most_across_the_top": "the guest", "at_the_end": {"neighbours": {"Cu": {"count": 4, "shortest_Å": 2.59, "mean_Å": 2.69}, "Zr": {"count": 7, "shortest_Å": 2.85, "mean_Å": 2.93}}, "charge_e": null, "moment_μB": 0.0, "cell's_moment_μB": 1.2}, "jump_Å": 1.95, "neighbours_left_behind": 4, "other_atoms_that_moved_over_1_Å": [], "band": [[0.0, 0.0], [0.1, 0.0], [0.5, 0.07], [0.7, 0.11], [1.2, -0.03], [1.5, -0.26], [1.9, -0.52], [1.9, -0.57]], "moved_with_spin": false, "rise_in_the_cell's_pressure_from_start_to_top_GPa": -0.14, "estimated_change_at_a_relaxed_volume_eV": {"barrier": 0.0}}}], "run_times": ["r²SCAN relaxations and elastic bands in our DFT code, for a hop into a vacancy, 2 runs (99 atoms): 26 to 31 s each on one H100.", "searches for lower electronic states, and single points in r²SCAN, PBEsol and RPBE, in our DFT code, 8 runs (99 to 100 atoms): 62 to 304 s each on one H200.", "r²SCAN relaxations and elastic bands in our DFT code, for a hop into a vacancy, 3 runs (99 atoms): 30 to 62 s each on one H200.", "a search for paths on the learned potential PET-MAD-S 1.6 (99 atoms): 572 s on 4 vCPUs (AMD EPYC).", "r²SCAN relaxations in our DFT code, of a guest on the host's site (100 atoms): 13 s on one H200.", "r²SCAN relaxation of an element's crystal in our DFT code, 2 runs (1 to 2 atoms): 9 to 12 s each on 8 vCPUs (AMD EPYC).", "PBEsol relaxation of an element's crystal in our DFT code, 2 runs (1 to 2 atoms): 7 to 8 s each on 8 vCPUs (AMD EPYC).", "RPBE relaxation of an element's crystal in our DFT code, 2 runs (1 to 2 atoms): 8 to 9 s each on 8 vCPUs (AMD EPYC).", "searches for lower electronic states, and single points in r²SCAN, PBEsol and RPBE, in our DFT code (100 atoms): 48 s on one H100."]}